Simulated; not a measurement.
{"formula": "Ni5SiB", "space_group": "P4/mmm", "property": "electric field gradients and quadrupole couplings", "method": {"name": "r²SCAN", "program": "our DFT code", "known_error": "In our tests on 74 crystals, none a known magnet or with a U, 83 quadrupole couplings lay typically 10% from the measured ones, but small ones can be far off, and in four salts with nearly degenerate d orbitals Fe's Mössbauer splittings were mostly 1.6 to 3 times too large."}, "notes": ["The gradients are for atoms at rest. Vzz is the tensor's principal value of largest size. A coupling is the size of eQVzz/h, for the isotope's tabulated quadrupole moment Q (Stone, IAEA, INDC(NDS)-0833, 2021). A site's number counts its element's sites in the structure's order.", "The gradients are those of the magnetic state, whose order, uneven filling of the orbitals or slight distortion can give a site a gradient or an asymmetry that the structure's symmetry forbids. Where it makes a site's atoms differ, the largest is given. An NQR line leaves out the hyperfine field of that order, which would split it."], "caution": "Some of these results are doubtful; see the notes after them.", "structure": {"cell": {"a": 3.43, "c": 5.902}, "sites": [["Ni", "1a", 0, 0, 0], ["Ni", "4i", 0, 0.5, 0.2968], ["Si", "1c", 0.5, 0.5, 0], ["B", "1b", 0, 0, 0.5]], "relaxed_in": "r²SCAN", "starting_structure": "a calculated one from the Alexandria database"}, "values": {"sites": {"Ni1": {"Vzz_1e21_V_per_m2": -4.91, "asymmetry": 0.0, "isotope": "61Ni", "quadrupole_coupling_size_MHz": 19.2, "highest_NQR_line_MHz": 9.61}, "Ni2": {"Vzz_1e21_V_per_m2": 2.35, "asymmetry": 0.63, "isotope": "61Ni", "quadrupole_coupling_size_MHz": 9.19, "highest_NQR_line_MHz": 4.89}, "Si": {"Vzz_1e21_V_per_m2": -0.41, "asymmetry": 0.0}, "B": {"Vzz_1e21_V_per_m2": 0.25, "asymmetry": 0.0, "Vzz_axis": "along c", "isotope": "11B", "quadrupole_coupling_size_MHz": 0.249, "highest_NQR_line_MHz": 0.124}}}, "ground_state": {"method": "r²SCAN", "program": "our DFT code", "energy_above_hull_meV_per_atom": 30, "magnetic_order": "ferromagnetic", "kind_of_order_is_decided_in_this_method": false}, "notes_on_the_results": {"notes": ["By Löwdin's projections, B's p orbital along the axis of Vzz holds 0.98 electrons, and the two across it 1.01 each on average. These counts move charge from anions to cations, so they compare only between sites with like neighbours, and to about 0.03 electron. In our tests an imbalance of under 0.2 electron followed the gradient poorly.", "The gradient at Ni1 and Ni2 is less sure than the known error says. In our repeats of gradients over 0.3 × 10²¹ V/m² that passed our other checks, our DFT code's and VASP's sizes differed by over a quarter at 17 of 48 sites of Ni and 12 of 44 of Ir, against 4% of all others.", "At Ni1, Ni2 and Si, a coarser mesh of k-points may change the gradient by up to a quarter, or by 0.04 × 10²¹ V/m² where it is small.", "The remaining notes are on the crystal's structure and ground state.", "The magnetic order is undecided, since the lowest states are too close to rank with confidence. DFT often gives a metal weak moments that the real one lacks, so this one's may not be real."]}, "run_times": {"this_property": ["Our DFT code, r²SCAN single point with electric field gradients, 2 runs (7 atoms, spin-polarised): 34 s (2,700 k-points) and 59 s (5,600 k-points) on 16 vCPUs (AMD EPYC).", "Our DFT code, r²SCAN single point (7 atoms, 1,176 k-points, spin-polarised): 74 s on 4 vCPUs (AMD EPYC).", "Together these used 30 vCPU-minutes."]}}